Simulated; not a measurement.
{"step": "SiClN(CH3)2* → N(CH3)2* + SiCl*", "face": "MnP-type RhSi(011)", "about": "Part of a network of reactions for the thermal atomic layer deposition of RhSi on itself. The slab was cut from the crystal at rev-vdW-DF2's lattice (a = 5.570, b = 3.107, c = 6.393 Å), and is 7.0 Å thick, with its lowest 50% of atoms held and Si outermost. In rev-vdW-DF2 it had the lowest surface energy of 38 endings of 9 low-index faces that aren't polar, each in its smallest cell, at chemical potentials midway between those of the film's equilibria with its two neighbouring solids. In rev-vdW-DF2's tests of this slab with Cl, CO and an adatom, a finer k-mesh than the energies' moved an energy of adsorption by up to 0.02 eV (1.2%), and more held layers by 0.05 eV (3.8%), where the percentages are of those energies' mean size. The film is taken to be this form of the crystal, though it may grow in another, or be amorphous.", "method": "Plane-wave PAW DFT in our DFT code. rev-vdW-DF2 made the structures and vibrations, from starts that learned potentials proposed, and r²SCAN+rVV10, optB88-vdW and RPBE are single points on those structures. optB88-vdW is close kin to rev-vdW-DF2, so their agreement shows little, and RPBE has no dispersion, so it binds large fragments too weakly. A star marks what is adsorbed. Each fragment is alone in its cell on a clean face, where a film that grows is crowded and rough. Energies are electronic, with no zero-point energy unless they say so. The slab is Rh48Si48, with its lowest 48 atoms held, in a cell of 1.58 nm² by 25 Å, with a dipole correction. Its k-mesh is 2×2 shifted for structures and 2×2 shifted for energies, which are extrapolated from a Gaussian smearing of 0.2 eV. Each energy had a search for lower electronic states. rev-vdW-DF2's also tested for a magnet, and the other methods have spin only where it found one. Wavenumbers are with the slab held still, so by the reduced mass the stretch of a bond to one of its atoms is too low, by up to about half where that atom is much the lighter. Reactants and products are each at their lowest found, and apart, from runs that aren't among those timed here. Atoms count as bonded within 1.22 times the sum of their covalent radii plus 0.1 Å, and hollows of different stacking aren't told apart.", "search": "The learned potential PET-MAD began 18 scans and 40 guesses with the bonds half made, and refined the lowest, which it also tried at 24 other places. Another learned potential climbed from 32 copies of the lowest tops. DFT tried 2 of the lowest paths, and a lower one may exist. Moves between sites and conformers are taken to be faster than the step. One calculator jumped between all these structures, which is the likely cause of any warning on its trajectory's energy.", "known_errors": ["Against 15 barriers of small molecules on Ru, Rh, Ir and NiAl, derived from measurements (three are those of functionals that match molecular beams, one of them RPBE), the mean absolute error was 0.41 eV (46% of the mean size) in rev-vdW-DF2, 0.50 (55%) in r²SCAN+rVV10, 0.35 (39%) in optB88-vdW and 0.16 (18%) in RPBE. On average rev-vdW-DF2 put the 7 from the gas 0.56 eV (77%) too low, the 5 splittings on the surface 0.29 eV (31%) too low and the 3 recombinations 0.28 eV (22%) too high. In rev-vdW-DF2, 29 differences between them of over 0.2 eV (0.87 on average) were 58% off, and 86% had the right sign. So rev-vdW-DF2 missed our pass mark (0.2 eV and 25%, with differences under 50% off and 85% right in sign). RPBE met it. Trends between faces are barely tested. No measured case had a halogen, a precursor or a large ligand, or was on Mo or a silicide.", "A random 162 steps were searched again on PET-MAD alone, about three times as hard and from another seed. In rev-vdW-DF2 its top was over 0.1 eV lower (about 14% of a typical barrier) in 24, and that much higher in 11. Only 10 of the lower ones were converged saddles that lead to the products, and those were at most 0.5 eV lower.", "As a test of the program alone, VASP made r²SCAN+rVV10 single points on the same structures for 1099 steps of smaller fragments without spin. Its barriers differed from our DFT code's by a mean 0.004 eV (0.6% of their mean size), and by at most 0.03."], "outcome": "The top is a saddle that was converged on DFT's forces, with a negative curvature along its mode. DFT relaxations from its two sides gave the structures before and after it. Those could stop at 0.05 eV/Å, so either may be a shelf and no true minimum.", "top_above_the_reactants_eV": {"rev-vdW-DF2": 0.58, "r²SCAN+rVV10": 0.64, "optB88-vdW": 0.6, "RPBE": 0.39, "range": "0.25 eV, 45% of their mean size (0.06 eV without RPBE)"}, "reaction_energy_eV": {"rev-vdW-DF2": 0.61, "r²SCAN+rVV10": 0.69, "optB88-vdW": 0.58, "RPBE": 0.19, "range": "0.50 eV, 97% of their mean size (0.11 eV without RPBE)", "signs": "agree"}, "rates": {"about": "By transition-state theory, at kT/h over the highest in free energy of the top and the two sides, with no tunnelling, diffusion or count of equivalent paths. Where two fragments meet, a constant is per site, and is to be multiplied by both coverages. The adsorbate's atoms vibrate harmonically on a rigid slab, with imaginary modes and those under 50 cm⁻¹ raised to that, which understates the entropy of what is loosely bound.", "°C": [200, 300, 400], "forward": {"rev-vdW-DF2_zero_point_change_to_the_top_eV": -0.05, "rev-vdW-DF2_prefactor_over_the_top_at_300_°C_per_s": "2.2e+13", "log10_rate_constant_per_s": {"rev-vdW-DF2": [7.6, 8.7, 9.4], "r²SCAN+rVV10": [7.0, 8.2, 9.0], "optB88-vdW": [7.4, 8.5, 9.3], "RPBE": [9.6, 10.3, 10.8], "range": [2.6, 2.1, 1.8], "range_without_RPBE": [0.6, 0.5, 0.4]}}, "backward": {"rev-vdW-DF2_zero_point_change_to_the_top_eV": 0.02, "rev-vdW-DF2_prefactor_over_the_top_at_300_°C_per_s": "4.8e+11", "log10_rate_constant_per_s": {"rev-vdW-DF2": [11.8, 11.8, 11.8], "r²SCAN+rVV10": [12.1, 12.0, 11.9], "optB88-vdW": [11.3, 11.4, 11.4], "RPBE": [9.3, 9.7, 10.0], "range": [2.8, 2.3, 1.9], "range_without_RPBE": [0.8, 0.6, 0.5]}}}, "in_rev-vdW-DF2": {"apart": {"SiClN(CH3)2*": "N to 1 Si; Si to 2 Rh and 1 Si", "N(CH3)2*": "N to 1 Si", "SiCl*": "Si to 3 Rh and 2 Si"}, "along_the_path": {"before": {"eV_against_the_top_on_the_structures_mesh": -0.28, "parting_N5–Si10_Å": 1.95, "bonded": "N to 1 Si; Si to 2 Rh and 1 Si"}, "top": {"eV_against_the_top_on_the_structures_mesh": 0.0, "parting_N5–Si10_Å": 2.64, "bonded": "N to 1 Si; Si to 2 Rh and 2 Si"}, "after": {"eV_against_the_top_on_the_structures_mesh": -0.23, "parting_N5–Si10_Å": 3.7, "bonded": "N to 1 Si; Si to 3 Rh and 2 Si"}}, "at_the_top": {"bonds_to_the_slab_Å": {"N5–Si(s)": [1.79], "Si10–Rh(s)": [2.29, 2.37], "Si10–Si(s)": [2.73, 2.73]}, "own_bonds_Å": {"C1–N5": 1.46, "N5–C6": 1.46, "Si10–Cl11": 2.09}, "bader_charge_e": -0.14, "bader_charges_e": {"C1": 0.32, "N5": -1.39, "C6": 0.32, "Si10": 1.24, "Cl11": -0.72}, "work_function_eV": {"clean": 4.84, "with_it": 4.52}, "d_band_centre_of_the_bonded_atoms_when_clean_eV": -2.06, "largest_move_of_a_slab_atom_Å": 0.31, "wavenumbers_cm-1": "132i 54 72 98 104 113 181 198 202 251 288 297 325 525 547 928 1027 1068 1118 1133 1224 1381 1405 1415 1429 1431 1449 2892 2902 2952 2962 2994 3021", "structure_Å": "C1 0.00 0.00 2.90; H2 0.08 0.96 2.37; H3 -0.57 0.16 3.83; H4 1.02 -0.35 3.16; N5 -0.69 -0.98 2.07; C6 -0.91 -2.23 2.80; H7 0.06 -2.68 3.10; H8 -1.50 -2.02 3.71; H9 -1.45 -2.96 2.18; Si10 -2.85 0.17 1.06; Cl11 -3.59 0.33 3.00; Si(s) -0.49 -0.99 0.29; Si(s) -3.54 0.92 -1.48; Rh(s) -2.87 -1.33 -0.68; Rh(s) -1.35 1.21 -0.46"}}, "notes": ["In r²SCAN+rVV10 the top lies below the reactants or the products, so the barrier is only the rise to the higher of those."], "notes_on_the_results": {"doubts": ["The minimum just after the top lies 0.23 eV below the products apart, so the way back from there is that much higher."]}, "run_times": ["a search for a fragment's poses with the learned potential PET-MAD (107 atoms): 684 s on 16 vCPUs (AMD EPYC).", "a search for a step's saddles with the learned potential PET-MAD (107 atoms): 820 s on 16 vCPUs (AMD EPYC).", "rev-vdW-DF2 search for a saddle and its ends in our DFT code, with the learned potential PET-MAD choosing the steps (107 atoms): 954 s on 16 vCPUs (AMD EPYC).", "rev-vdW-DF2 relaxation of a slab in our DFT code (96 atoms): 34 s on 16 vCPUs (AMD EPYC).", "rev-vdW-DF2 single point on a slab in our DFT code, with a search for lower electronic states, 3 runs (96 to 107 atoms): 30 to 1,824 s each on 16 vCPUs (AMD EPYC, Intel Xeon).", "r²SCAN+rVV10 single point on a slab in our DFT code, with a search for lower electronic states, 2 runs (96 to 107 atoms): 138 to 163 s each on 16 vCPUs (AMD EPYC).", "optB88-vdW single point on a slab in our DFT code, with a search for lower electronic states, 2 runs (96 to 107 atoms): 26 to 74 s each on 16 vCPUs (AMD EPYC, Intel Xeon).", "RPBE single point on a slab in our DFT code, with a search for lower electronic states, 2 runs (96 to 107 atoms): 19 to 29 s each on 16 vCPUs (AMD EPYC).", "searches for saddles and their ends with a learned potential, and not DFT (107 atoms): 11 s on one shared H100.", "rev-vdW-DF2 force constants of an adsorbate by finite differences in our DFT code, 2 runs (107 atoms): 589 to 680 s each on 16 vCPUs (AMD EPYC)."]}